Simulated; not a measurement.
{"formula": "FePd2Cu5", "space_group": "Pbam", "property": "orbital make-up of the electronic states", "method": {"name": "r²SCAN, with Löwdin's projections of the states", "program": "our DFT code", "known_error": "In our tests on 61 crystals, our DFT code and VASP agreed within 0.05 eV on a centre and 1 point on a share nine times in ten, but another choice of orbitals often changes a share by 10 to 60% of itself, and typically moves a centre by 0.1 eV, or by 0.3 for an early metal's d and 0.7 for a metal's p."}, "notes": ["Our DFT code projects the states on free atoms' orbitals, made orthogonal by Löwdin's method, and our own script averages over energy, so counts and shares are approximate.", "A shell's centre is the mean energy of the middle 80% of its filled states, over all its element's atoms, and its marks are the means around their 10% and 90% points. Its count includes its share of the bonds, so a formally empty shell has one too.", "Energies are from the Fermi level, and states are counted down to −12 eV. A shell may have gaps between its marks, so its centre is a mean and needn't be a level. Weight in a distant band can pull a mark far out, and the centre too.", "Densities of states are of both spins, and are converged to about 5%, except beside narrow peaks and in dips. Those at the Fermi level are averaged over about 0.1 eV, so beside a steep edge they take in its tail.", "The rest of the states lies in shells that aren't named, such as most elements' outer s, or in no orbital, as between the atoms. Most metals' empty p shells aren't projected on, so their neighbours' counts and shares take in part of that weight.", "The remaining notes are on the crystal's structure and ground state.", "r²SCAN puts the magnetic metals Cr, Fe and Co too low in energy beside many of their compounds, so one that has been made can seem unstable, most of all where that element is among its competing phases.", "r²SCAN can give a metal moments that are too large, or that the real one lacks, and can choose the wrong order."], "values": {"filled_shells": {"Fe 3d": {"electrons_per_atom": 6.5, "centre_eV": -3.77, "lower_mark_eV": -5.5, "upper_mark_eV": -1.0}, "Pd 4d": {"electrons_per_atom": 9.4, "centre_eV": -3.41, "lower_mark_eV": -5.3, "upper_mark_eV": -1.4}, "Cu 3d": {"electrons_per_atom": 9.8, "centre_eV": -2.71, "lower_mark_eV": -4.4, "upper_mark_eV": -1.5}}, "states_at_the_fermi_level_per_eV_per_atom": 0.44, "mean_states_per_eV_per_atom_in_ranges_from_the_fermi_level": {"−1.5 to 0 eV": 0.8, "−0.3 to 0 eV": 0.43, "0 to 0.3 eV": 0.41, "0 to 1.5 eV": 0.48}, "shares_at_the_fermi_level_percent": {"Fe 3d": 38, "Cu 3d": 17, "Pd 4d": 11, "the rest": 34}, "states_at_the_fermi_level_per_eV_per_atom_of_its_element": {"Fe 3d": 1.33, "Pd 4d": 0.19, "Cu 3d": 0.12}}, "structure": {"cell": {"a": 5.225, "b": 10.491, "c": 3.662}, "sites": [["Fe", "2a", 0, 0, 0], ["Pd", "4h", 0.2413, 0.1227, 0.5], ["Cu", "2c", 0, 0.5, 0], ["Cu", "4g", 0.0071, 0.7498, 0], ["Cu", "4h", 0.2401, 0.3722, 0.5]], "relaxed_in": "r²SCAN", "starting_structure": "a calculated one from the Alexandria database"}, "ground_state": {"method": "r²SCAN", "program": "our DFT code", "energy_above_hull_meV_per_atom": 38, "magnetic_order": "ferromagnetic"}, "notes_on_the_results": {"notes": ["Within 1.5 eV of the Fermi level the density of states, per eV and atom and averaged over about 0.1 eV, is highest (2.51) at the lower end of that range. Within 1.5 eV of the Fermi level it is lowest (0.35) at the upper end of that range."]}, "run_times": {"this_property": ["Our DFT code, r²SCAN single point with density of states (16 atoms, 280 k-points, 1,638-point k-mesh for the density of states, spin-polarised): 3.6 min on 16 vCPUs (Intel Xeon)."]}}